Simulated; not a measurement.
{"formula": "C24H20BCs", "space_group": "I-42m", "property": "electric field gradients and quadrupole couplings", "method": {"name": "r²SCAN+rVV10", "program": "dft", "known_error": "In our tests on 74 crystals, 83 quadrupole couplings of various elements lay typically 10% from the measured ones, and within 25% four times in five, though small ones can be far off."}, "notes": ["The gradients are for atoms at rest. Vzz is the tensor's principal value of largest size. A coupling is the size of eQVzz/h, for the isotope's tabulated quadrupole moment Q (Stone, IAEA, INDC(NDS)-0833, 2021). A site's number counts its element's sites in the structure's order.", "Our tests had no ²H. Where water or a CH₃, NH₃ or NH₄ group turns, a measured coupling is an average, and can be far smaller.", "The remaining notes are on the crystal's structure and ground state.", "The gap in r²SCAN+rVV10 is typically 20 to 30% too narrow, by our tests."], "values": {"sites": {"Cs": {"Vzz_1e21_V_per_m2": -4.37, "asymmetry": 0.0, "isotope": "133Cs", "quadrupole_coupling_size_MHz": 0.363, "highest_NQR_line_MHz": 0.078}, "B": {"Vzz_1e21_V_per_m2": 0.049, "asymmetry": 0.0, "Vzz_axis": "along c", "isotope": "11B", "quadrupole_coupling_size_MHz": 0.048, "highest_NQR_line_MHz": 0.024}, "C1": {"Vzz_1e21_V_per_m2": 4.47, "asymmetry": 0.48}, "C2": {"Vzz_1e21_V_per_m2": 2.86, "asymmetry": 0.11}, "C3": {"Vzz_1e21_V_per_m2": 2.97, "asymmetry": 0.15}, "C4": {"Vzz_1e21_V_per_m2": 2.93, "asymmetry": 0.28}, "H1": {"Vzz_1e21_V_per_m2": 2.82, "asymmetry": 0.06, "isotope": "2H", "quadrupole_coupling_size_MHz": 0.195, "highest_NQR_line_MHz": 0.149}, "H2": {"Vzz_1e21_V_per_m2": 2.87, "asymmetry": 0.06, "isotope": "2H", "quadrupole_coupling_size_MHz": 0.199, "highest_NQR_line_MHz": 0.152}, "H3": {"Vzz_1e21_V_per_m2": 2.89, "asymmetry": 0.06, "isotope": "2H", "quadrupole_coupling_size_MHz": 0.2, "highest_NQR_line_MHz": 0.153}}}, "structure": {"cell": {"a": 11.036, "c": 8.295}, "sites": [["Cs", "2a", 0, 0, 0], ["B", "2b", 0, 0, 0.5], ["C", "8i", 0.0829, 0.0829, 0.3785], ["C", "8i", 0.2116, 0.2116, 0.1347], ["C", "16j", 0.0408, 0.1933, 0.3154], ["C", "16j", 0.1032, 0.2568, 0.1963], ["H", "8i", 0.2408, 0.2408, 0.5393], ["H", "16j", 0.0447, 0.2295, 0.6418], ["H", "16j", 0.0662, 0.341, 0.1496]], "relaxed_in": "r²SCAN+rVV10", "starting_structure": "a measured one from the Crystallography Open Database"}, "ground_state": {"method": "r²SCAN+rVV10", "program": "dft", "energy_above_hull_meV_per_atom": 133, "magnetic_order": "none"}, "notes_on_the_results": {"notes": ["By Löwdin's projections, B's p orbital along the axis of Vzz holds 0.77 electrons, and the two across it 0.77 each on average. These counts move charge from anions to cations, so they compare only between sites with like neighbours, and to about 0.03 electron. In our tests an imbalance of under 0.2 electron followed the gradient poorly.", "The remaining notes are on the crystal's structure and ground state.", "Its volume ends 6% smaller than in the measured structure from which it began. The calculation leaves out thermal and zero-point expansion."]}, "run_times": {"this_property": ["r²SCAN+rVV10 single point with electric field gradients (46 atoms, 96 k-points): 21 s on 16 vCPUs (AMD EPYC).", "r²SCAN+rVV10 single point (46 atoms, 96 k-points): 23 s on 16 vCPUs (AMD EPYC).", "Together these used 12 vCPU-minutes."]}}